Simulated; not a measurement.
{"formula": "MgScO(BO3)", "space_group": "Pnma", "property": "refractive index and optical absorption", "method": {"name": "r²SCAN by independent particles, moved to HSE06's gap, without excitons, local fields, phonons or spin–orbit coupling", "program": "dft", "known_error": "In our tests on 54 crystals with direct gaps over 1.2 eV, it missed the refractive index measured below the gap by 3% on average, while Abbe numbers were about a quarter too high, and absorption near the edge was often only half the measured."}, "notes": ["The onsets share the error of HSE06's gap. In our tests on 19 crystals other than halides to which it gave over 6 eV, HSE06 missed the measured gap, mostly an edge of absorption, by 0.65 eV on average, and was usually too narrow.", "Coordinates of k are in the reciprocal axes of the conventional cell.", "The remaining notes are on the crystal's structure and ground state.", "The gap in r²SCAN is typically 20 to 30% too narrow, by our tests."], "caution": "The crystal's structure or ground state is in some doubt; see the notes after the results.", "structure": {"cell": {"a": 9.483, "b": 3.23, "c": 9.336}, "sites": [["Mg", "4c", 0.0961, 0.25, 0.1889], ["Sc", "4c", 0.112, 0.25, 0.5887], ["B", "4c", 0.1785, 0.25, 0.8759], ["O", "4c", 0.0139, 0.25, 0.3878], ["O", "4c", 0.0367, 0.25, 0.8502], ["O", "4c", 0.234, 0.25, 0.0129], ["O", "4c", 0.2655, 0.25, 0.756]], "relaxed_in": "r²SCAN", "starting_structure": "a calculated one from the Open Quantum Materials Database"}, "values": {"refractive_index_at_long_wavelengths": 1.77, "electronic_permittivity": 3.13, "refractive_index_at_589_nm": 1.79, "refractive_index_at_589_nm_by_polarisation": {"along a": 1.79, "along b": 1.78, "along c": 1.8}, "birefringence_at_long_wavelengths": 0.016, "birefringence_at_589_nm": 0.017, "abbe_number": 54, "onset_of_direct_absorption_at_1_per_μm_eV": 6.55, "onset_above_band_gap_eV": 0.13, "onset_of_direct_absorption_at_10_per_μm_eV": 6.77, "direct_absorption_at_589_nm_per_μm": 0, "efficiency_of_an_ideal_solar_cell_0.5_μm_thick_by_direct_absorption_percent": 0.0}, "ground_state": {"method": "r²SCAN", "program": "dft", "energy_above_hull_meV_per_atom": 0, "magnetic_order": "none"}, "notes_on_the_results": {"notes": ["Every transition is moved up by 1.31 eV, which makes the least direct gap 6.42 eV, as in HSE06. That is also its band gap.", "The transition across r²SCAN's least direct gap, at a point near k = (0.33, 0, 0), is weak: its Kane energy 2|p|²/m is 0.09 eV, as a mean over polarisations (0.12 along a, 0.00 along b and 0.14 along c). That is summed over the 2 transitions within about 0.03 eV of the lowest. The first transition at that point whose mean Kane energy is 1 eV or more lies 0.93 eV higher.", "Some polarisation reaches 1 per μm at 6.51 eV, and at 6.71 eV all of them do, a spread of 0.20 eV. By axis, it is first reached at 6.52 eV along a, 6.71 eV along b and 6.51 eV along c.", "Up to 13 eV, the mean ε₂, smoothed, has 5 peaks, of which the lowest in energy and the most prominent are 1.2 at 7.0 eV, 3.2 at 7.8 eV, 5.2 at 10.1 eV and 5.0 at 10.7 eV.", "The remaining notes are on the crystal's structure and ground state.", "Learned potentials relaxed some other structures of this formula and put them higher, and DFT didn't calculate them, so one may still be lower."]}, "run_times": {"this_property": ["HSE06 single point with band energies (28 atoms, 24 k-points, bands at 6 k-points): 31 s on 16 vCPUs (AMD EPYC).", "r²SCAN single point with independent-particle optics, 2 runs (28 atoms, 81 k-points): 34 s (1 k-point for the optics, 67 empty bands) and 9.0 min (89 empty bands) on 4 vCPUs (AMD EPYC).", "Together these used 47 vCPU-minutes."]}}